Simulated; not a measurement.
{"material": "amorphous C₅₃Si₄₇ at 2.014 g/cm³", "family": "covalent amorphous films", "design": {"base": "Si", "second": "C", "second_percent": 53, "third": null, "third_percent": 0, "fourth": null, "fourth_percent": 0, "packing": 77}, "method": "VASP, version 6.6.1. Learned potentials (NEP89, and with Si also a NEP fitted to PBEsol) cool six melts of 100 to 155 atoms at the design's density, with springs that keep H₂, N₂ and O₂ from forming, and with Si also keep O from bonding to C or H. Each melt is cooled at four rates, and PET-MAD anneals the lowest in energy of those with no crystallites or stacked layers, so a design can end amorphous only because it was cooled faster. r²SCAN+rVV10 (PAW, one k-point) relaxes each glass's atoms at 0 K, and gives its stresses under strains of 1.5%, in which the potential proposes how the ions follow. Directions in which it slides are pinned, which can raise a modulus and lower κ, and a cell over 1.6 times as stiff as the median is left out. On four cells, r²SCAN gives the spectrum of independent electrons, whose empty bands are raised by HSE06's shift, and a finite field gives ε∞ and the Born charges, for κ. Where those miss their sum rule by over 0.015 e an atom the field is run again, and one that stays over 0.1 is left out. The index is from that ε∞, with the spectrum's dispersion. A cell has no ε∞ where its r²SCAN gap at the field's one k-point is under 0.25 eV, or where ε∞ differs by over 1.4 times between axes, is over 20, or lies far above its own spectrum's sum. Each cell's numbers of atoms are rounded so that it has an even number of electrons. The random starts are fixed, so a design always gives the same cells, and designs a point or two apart often share some.", "check_against_measurements": {"summary": "Against measurements on deposited films, at their measured densities, this method's mean error, and its root-mean-square error in a change, were: Young's modulus 15% high and 31% (9 cases, and 4 with no value); index 31% high and 76% (10 cases, and 7 with no value); dielectric constant κ 4% low and 23% (13 cases, and 1 with no value). Over amorphous materials of all sorts, they were 1% high and 2% for 50 bond lengths, and 1% high and 13% for 53 coordination numbers. The index did no better than predicting no change. No formation energy or thermal conductivity was compared.", "properties": {"Young's modulus": {"bar": "missed, with an error in a change of 31%, against a bar of 22% and 143% for predicting no change", "least_change_taken_as_resolved": "37%"}, "dielectric constant κ": {"bar": "missed, with an error in a change of 23%, against a bar of 15% and 40% for predicting no change", "least_change_taken_as_resolved": "27%"}, "mean bond length": {"bar": "missed, with an error in a change of 2.7% among films, against a bar of 2% and 22% for predicting no change", "least_change_taken_as_resolved": "4%"}, "mean coordination number": {"bar": "missed, with an error in a change of 13% (15% among films), against a bar of 10% and 69% for predicting no change", "least_change_taken_as_resolved": "17%"}}, "failed": {"refractive index": "an error in a change of 76%, against a bar of 3.5% and 18% for predicting no change"}}, "no_result": "Too few cells gave a relaxed glass. At this density 6 of the 6 melts ended with a large hole, or with no network that runs through the cell in all three directions, and are left out.", "run_times": ["melt and quenches on learned NEPs in LAMMPS, and an anneal on PET-MAD-S 1.6, 6 runs (100 atoms): 2,313 to 4,723 s each on 4 vCPUs (AMD EPYC, Intel Xeon)."]}